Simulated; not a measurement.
{"material": "HfN on GaAs(110)", "family": "semiconductors under one contact", "design": {"semiconductor": "GaAs", "face": "(110)", "contact": "HfN"}, "name": "HfN on GaAs(110)", "semiconductor": "GaAs", "semiconductor_face": "(110)", "contact": "HfN", "contact_structure": "rock salt", "contact_space_group": "Fm-3m", "spin": "none, so any magnetic order is left out", "terminating_element": null, "segregated_element": null, "method": "Periodic cells of alternating semiconductor and contact, each with two interfaces and its own orientation of the contact, which takes the strain. The learned potential PET-MAD chose each cell's endings and arrangement. Our DFT code then relaxed all but the semiconductor's middle in r²SCAN (PAW, 480 eV). A barrier joins r²SCAN's Fermi level to the bulk's HSE06 band edges through the electrostatic potential in that middle, with spin–orbit coupling in the valence edge. It and the interface energy are means of the cell's two interfaces. The interface energy is against the bulk semiconductor and the strained contact, whose strain energy is the learned potential's, at the chemical potentials given, which are in the middle of any range that is left free, and against the pure element for any added atoms. That with no reservoir has each cell at the potentials that favour it least, of those that the two crystals allow. A relaxation has settled once its forces are under 0.12 eV/Å and the next step promises under 0.03 eV, or once they are under 0.35 eV/Å and two steps have gained under 0.03 eV.", "check_against_measurements": {"summary": "The calculated electron barriers were compared with 84 published values, for cleanly laid metals and a few silicides on 16 semiconductors, and their difference between two semiconductors under one contact was 0.42 eV off (root mean square), or 0.38 eV without two partly finished cases. Diamond, SiC, GaN and ZnO were then set aside, as their barriers had been 0.6 to 1.2 eV off in separate checks of changing the contact, and on the other eleven it was 0.30 eV off, against 0.58 eV for predicting none, with barriers that were 0.16 eV too low on average, and nearly 0.4 eV on ZnS, ZnTe and CdTe. The difference between two contacts on one III–V crystal was worse than predicting none, and so was that between two nitrides or other such compounds on Si or Ge. On Ge, counting a later comparison, six of the seven contacts that were calculated under 0.35 eV measure 0.49 to 0.60. The ordered alloys, InAs, GaSb, AlSb, AlP, BP, BAs, BeTe, CdSe, the polar faces of CdS, compound contacts on any of these but Si and Ge, hole barriers, interface energies and the effect of changing the face are unchecked.", "properties": {"electron barrier": {"bar": "missed, with an error in a change of 0.42 eV, against a bar of 0.40 and 1.50 for predicting no change, once two partly finished cases are counted", "least_change_taken_as_resolved": "0.45 eV"}}, "failed": {"a barrier's change between two contacts on one III–V crystal": "an error in a change of 0.22 eV, against a bar of 0.40 and 0.17 for predicting no change", "a barrier's change between two nitrides or other such compounds on Si or Ge": "an error in a change of 0.36 eV, against a bar of 0.40 and 0.26 for predicting no change"}}, "notes": ["arsenic's chemical potential is against its layers as r²SCAN relaxed them, which lie much further apart than in grey arsenic", "every interface is clean and at 0 K; the search lets the outer 3 to 4 Å of each crystal mix, which for a reactive metal can take up most or all of the contact, as that may be only 11 Å thick", "the search is short and can miss the lowest arrangement, and the barriers have no image lowering or band bending", "the k-mesh is shifted to leave out the zone's centre, so states at a band's very edge aren't sampled; a negative barrier means that the Fermi level lies in the band, and its size is rough", "VASP supplied the band edges' small steps from the k-mesh to the true extrema, and the spin–orbit shift"], "electron_barrier_eV": 0.77, "hole_barrier_eV": 0.45, "hse06_band_gap_eV": 1.23, "interface_energy_J_per_m2": 1.24, "interface_energy_with_no_reservoir_J_per_m2": 1.44, "values_are": "means over the cells", "cells_without_a_result": 0, "barrier_standard_error_eV": 0.15, "barrier_standard_error_is": "from these cells' scatter", "chemical_potentials_against_the_elements_eV": {"Ga": -0.45, "As": -0.45, "Hf": -1.88, "N": -1.88}, "cells": [{"contact_face": "(100)", "contact_strains_percent": [2.3, -3.5], "area_angstrom2": 90.9, "formula": "As60Ga60Hf54N54", "electron_barrier_eV": 1.06, "hole_barrier_eV": 0.17, "interface_energy_J_per_m2": 1.13, "k_mesh": [4, 4, 1], "largest_force_eV_per_angstrom": 0.109, "relaxation_settled": true, "thickest_mixed_layer_angstrom": 0.0, "contact_atoms": 108, "contact_atoms_over_3.6_angstrom_from_the_semiconductors": 74, "structure_from_the_learned_potential": {"lattice_angstrom": [[8.019, 5.671, 0.0], [-8.019, 5.671, 0.0], [3.545, 2.189, 44.979]], "species": ["N", "N", "N", "N", "N", "N", "Hf", "N", "N", "Hf", "Hf", "Hf", "Hf", "Hf", "Hf", "N", "Hf", "Hf", "N", "N", "N", "N", "N", "N", "N", "N", "N", "Hf", "Hf", "Hf", "Hf", "Hf", "Hf", "Hf", "Hf", "Hf", "As", "Ga", "As", "Ga", "As", "As", "Ga", "Ga", "Ga", "Ga", "Ga", "As", "Ga", "As", "As", "As", "As", "As", "As", "As", "Ga", "Ga", "Ga", "Ga", "Ga", "Ga", "Ga", "Ga", "As", "As", "As", "As", "Ga", "As", "Ga", "As", "Ga", "As", "Ga", "As", "Ga", "As", "Ga", "As", "Ga", "As", "Ga", "As", "Ga", "As", "Ga", "As", "Ga", "As", "Ga", "As", "Ga", "As", "Ga", "As", "Ga", "As", "Ga", "As", "Ga", "As", "Ga", "As", "Ga", "As", "Ga", "As", "Ga", "As", "Ga", "As", "Ga", "As", "Ga", "As", "Ga", "As", "Ga", "As", "Ga", "As", "Ga", "As", "As", "As", "As", "As", "Ga", "Ga", "Ga", "Ga", "Ga", "Ga", "Ga", "Ga", "As", "As", "As", "As", "As", "As", "As", "Ga", "As", "Ga", "Ga", "Ga", "Ga", "Ga", "As", "As", "Ga", "As", "Ga", "As", "Hf", "Hf", "Hf", "Hf", "Hf", "Hf", "Hf", "Hf", "Hf", "N", "N", "N", "N", "N", "N", "N", "N", "N", "Hf", "Hf", "N", "Hf", "Hf", "Hf", "Hf", "Hf", "Hf", "N", "Hf", "N", "N", "N", "N", "N", "N", "N", "N", "N", "N", "N", "N", "N", "N", "N", "N", "Hf", "Hf", "Hf", "Hf", "Hf", "Hf", "Hf", "Hf", "Hf", "N", "N", "N", "N", "N", "N", "N", "N", "N", "Hf", "Hf", "Hf", "Hf", "Hf", "Hf", "Hf", "Hf", "Hf"], "cartesian_positions_angstrom": [[-1.019, 8.96, -18.95], [-0.126, 4.558, -19.039], [4.324, 5.176, -19.033], [-1.911, 2.026, -19.028], [-2.8, 6.438, -18.984], [1.657, 7.072, -19.008], [-5.03, 6.126, -19.11], [2.542, 2.655, -19.001], [-7.262, 5.806, -18.986], [3.879, 7.388, -19.11], [0.311, 2.335, -19.111], [2.098, 4.866, -19.107], [-2.352, 4.245, -19.1], [6.561, 5.481, -19.093], [-0.579, 6.771, -19.099], [-4.58, 3.925, -18.974], [-3.237, 8.632, -19.083], [1.194, 9.278, -19.068], [-5.046, 6.133, -16.965], [-0.554, 6.781, -16.943], [6.518, 5.492, -16.927], [3.884, 7.399, -16.916], [2.112, 4.842, -16.901], [0.287, 2.358, -16.892], [-2.315, 4.215, -16.882], [-3.271, 8.648, -16.866], [1.228, 9.263, -16.862], [-0.118, 4.538, -16.8], [4.333, 5.164, -16.783], [-4.569, 3.931, -16.748], [-1.918, 2.035, -16.727], [2.53, 2.642, -16.725], [1.664, 7.062, -16.649], [-7.247, 5.816, -16.643], [-2.797, 6.424, -16.59], [-1.016, 8.952, -16.572], [-5.942, 7.134, -14.187], [0.043, 5.585, -14.135], [-1.787, 7.313, -14.159], [-3.997, 5.564, -14.136], [6.05, 7.128, -14.037], [2.075, 7.158, -14.001], [-0.082, 11.161, -14.033], [4.043, 5.629, -13.989], [1.941, 2.805, -12.094], [-1.982, 2.851, -12.04], [2.028, 8.559, -12.019], [0.003, 4.283, -12.04], [-2.039, 8.515, -12.037], [-3.963, 4.3, -12.033], [3.969, 4.217, -12.011], [-0.002, 9.921, -11.965], [-6.018, 7.087, -10.051], [6.01, 7.088, -10.032], [2.027, 7.097, -10.03], [-1.992, 7.082, -10.037], [0.023, 5.671, -10.033], [-4.003, 5.685, -10.021], [4.012, 5.652, -10.022], [-0.002, 11.354, -9.99], [2.004, 2.828, -8.035], [-2.005, 2.831, -8.029], [2.012, 8.502, -8.023], [-2.003, 8.5, -8.029], [-4.007, 4.256, -8.02], [0.002, 4.253, -8.022], [4.01, 4.244, -8.011], [0.002, 9.916, -8.006], [-4.01, 5.671, -6.015], [2.005, 7.088, -6.015], [0.0, 0.0, -6.015], [-2.005, 7.088, -6.015], [0.0, 5.671, -6.015], [-2.005, 1.418, -6.015], [4.01, 5.671, -6.015], [2.005, 1.418, -6.015], [-2.005, 8.506, -4.01], [-4.01, 4.253, -4.01], [2.005, 2.835, -4.01], [0.0, 9.924, -4.01], [2.005, 8.506, -4.01], [0.0, 4.253, -4.01], [-2.005, 2.835, -4.01], [4.01, 4.253, -4.01], [-8.019, 5.671, -2.005], [-2.005, 7.088, -2.005], [4.01, 5.671, -2.005], [2.005, 1.418, -2.005], [-4.01, 5.671, -2.005], [2.005, 7.088, -2.005], [0.0, 5.671, -2.005], [6.015, 7.088, -2.005], [2.005, 2.835, 0.0], [0.0, 9.924, 0.0], [-2.005, 2.835, 0.0], [4.01, 4.253, 0.0], [-2.005, 8.506, 0.0], [-4.01, 4.253, 0.0], [2.005, 8.506, 0.0], [0.0, 4.253, 0.0], [4.01, 5.671, 2.005], [-6.015, 7.088, 2.005], [0.0, 5.671, 2.005], [-2.005, 1.418, 2.005], [0.0, 0.0, 2.005], [-2.005, 7.088, 2.005], [-4.01, 5.671, 2.005], [2.005, 7.088, 2.005], [-2.005, 2.835, 4.01], [4.01, 4.253, 4.01], [2.005, 8.506, 4.01], [0.0, 4.253, 4.01], [2.005, 2.835, 4.01], [0.0, 9.924, 4.01], [-2.005, 8.506, 4.01], [-4.01, 4.253, 4.01], [0.0, 5.671, 6.015], [-2.005, 1.418, 6.015], [-4.01, 5.671, 6.015], [2.005, 7.088, 6.015], [4.01, 5.671, 6.015], [-6.015, 7.088, 6.015], [0.0, 0.0, 6.015], [-2.005, 7.088, 6.015], [-4.012, 4.244, 8.005], [-0.004, 9.914, 8.012], [-0.003, 4.254, 8.018], [4.007, 4.252, 8.023], [2.002, 8.498, 8.03], [-2.003, 2.83, 8.023], [2.0, 2.829, 8.03], [-2.011, 8.498, 8.036], [-4.021, 5.683, 9.988], [-0.003, 5.683, 10.017], [-0.005, 11.321, 10.023], [4.024, 5.668, 10.035], [2.009, 7.079, 10.037], [6.028, 7.094, 10.028], [-6.027, 7.089, 10.036], [-2.018, 7.087, 10.053], [-4.025, 4.243, 11.959], [-0.053, 9.885, 12.011], [0.034, 4.296, 12.027], [1.956, 8.508, 12.038], [4.003, 4.287, 12.049], [-1.994, 2.882, 12.017], [2.019, 2.85, 12.048], [-2.081, 8.474, 12.1], [-4.116, 5.469, 14.029], [0.03, 11.29, 13.993], [6.092, 7.162, 14.0], [-5.986, 7.12, 14.037], [-0.018, 5.544, 14.131], [2.212, 7.318, 14.163], [4.045, 5.596, 14.142], [-1.948, 7.124, 14.187], [2.971, 8.942, 16.57], [1.191, 6.409, 16.588], [-3.261, 5.801, 16.642], [5.65, 7.042, 16.646], [2.07, 2.016, 16.73], [-1.501, 8.295, 16.729], [-0.582, 3.914, 16.742], [0.298, 10.818, 16.787], [3.87, 4.522, 16.8], [-2.806, 3.577, 16.858], [0.716, 8.631, 16.865], [1.672, 4.198, 16.875], [-3.744, 8.011, 16.889], [6.102, 4.823, 16.895], [-0.146, 1.708, 16.907], [-5.531, 5.474, 16.925], [3.431, 6.765, 16.935], [-1.057, 6.114, 16.961], [-2.836, 3.591, 19.066], [0.751, 8.615, 19.085], [-0.592, 3.907, 18.972], [3.409, 6.754, 19.093], [-5.49, 5.465, 19.097], [1.635, 4.228, 19.096], [6.087, 4.848, 19.106], [-3.719, 7.988, 19.113], [-0.152, 1.7, 19.106], [-3.274, 5.788, 18.99], [-1.042, 6.108, 19.11], [-1.488, 8.308, 19.002], [5.645, 7.055, 19.0], [1.189, 6.421, 18.982], [2.077, 2.008, 19.027], [0.294, 10.829, 19.036], [3.863, 4.541, 19.036], [2.97, 8.944, 18.952], [1.633, 4.218, 21.378], [3.416, 6.739, 21.378], [-2.821, 3.587, 21.368], [-3.712, 7.996, 21.389], [6.089, 4.849, 21.388], [-0.149, 1.696, 21.384], [-1.039, 6.108, 21.397], [0.745, 8.626, 21.376], [-5.494, 5.478, 21.389], [-1.485, 8.311, 21.345], [0.296, 10.83, 21.352], [2.078, 2.013, 21.351], [1.187, 6.426, 21.352], [2.972, 8.944, 21.346], [-3.269, 5.789, 21.355], [3.86, 4.534, 21.347], [5.642, 7.059, 21.347], [-0.596, 3.905, 21.335], [3.862, 4.532, 23.595], [5.644, 7.056, 23.591], [-0.594, 3.902, 23.584], [-1.485, 8.315, 23.588], [0.299, 10.832, 23.607], [2.079, 2.014, 23.6], [1.188, 6.424, 23.595], [2.971, 8.945, 23.589], [-3.267, 5.792, 23.608], [0.742, 8.631, 23.623], [-5.494, 5.479, 23.633], [-3.715, 7.995, 23.631], [3.415, 6.742, 23.63], [-2.823, 3.595, 23.622], [-1.041, 6.111, 23.643], [6.089, 4.848, 23.635], [-0.149, 1.696, 23.631], [1.633, 4.221, 23.626]]}, "structure_relaxed_in_r2scan": {"lattice_angstrom": [[8.019, 5.671, 0.0], [-8.019, 5.671, 0.0], [3.543, 2.192, 45.009]], "species": ["N", "N", "N", "N", "N", "N", "Hf", "N", "N", "Hf", "Hf", "Hf", "Hf", "Hf", "Hf", "N", "Hf", "Hf", "N", "N", "N", "N", "N", "N", "N", "N", "N", "Hf", "Hf", "Hf", "Hf", "Hf", "Hf", "Hf", "Hf", "Hf", "As", "Ga", "As", "Ga", "As", "As", "Ga", "Ga", "Ga", "Ga", "Ga", "As", "Ga", "As", "As", "As", "As", "As", "As", "As", "Ga", "Ga", "Ga", "Ga", "Ga", "Ga", "Ga", "Ga", "As", "As", "As", "As", "Ga", "As", "Ga", "As", "Ga", "As", "Ga", "As", "Ga", "As", "Ga", "As", "Ga", "As", "Ga", "As", "Ga", "As", "Ga", "As", "Ga", "As", "Ga", "As", "Ga", "As", "Ga", "As", "Ga", "As", "Ga", "As", "Ga", "As", "Ga", "As", "Ga", "As", "Ga", "As", "Ga", "As", "Ga", "As", "Ga", "As", "Ga", "As", "Ga", "As", "Ga", "As", "Ga", "As", "Ga", "As", "As", "As", "As", "As", "Ga", "Ga", "Ga", "Ga", "Ga", "Ga", "Ga", "Ga", "As", "As", "As", "As", "As", "As", "As", "Ga", "As", "Ga", "Ga", "Ga", "Ga", "Ga", "As", "As", "Ga", "As", "Ga", "As", "Hf", "Hf", "Hf", "Hf", "Hf", "Hf", "Hf", "Hf", "Hf", "N", "N", "N", "N", "N", "N", "N", "N", "N", "Hf", "Hf", "N", "Hf", "Hf", "Hf", "Hf", "Hf", "Hf", "N", "Hf", "N", "N", "N", "N", "N", "N", "N", "N", "N", "N", "N", "N", "N", "N", "N", "N", "Hf", "Hf", "Hf", "Hf", "Hf", "Hf", "Hf", "Hf", "Hf", "N", "N", "N", "N", "N", "N", "N", "N", "N", "Hf", "Hf", "Hf", "Hf", "Hf", "Hf", "Hf", "Hf", "Hf"], "cartesian_positions_angstrom": [[-1.014, 8.963, -19.027], [-0.124, 4.555, -19.025], [4.328, 5.16, -19.04], [-1.915, 2.023, -19.028], [-2.792, 6.432, -19.012], [1.656, 7.07, -19.035], [-5.023, 6.125, -19.088], [2.543, 2.652, -19.006], [-7.257, 5.787, -19.002], [3.878, 7.377, -19.104], [0.314, 2.335, -19.107], [2.098, 4.858, -19.11], [-2.347, 4.225, -19.1], [6.563, 5.488, -19.09], [-0.57, 6.759, -19.072], [-4.579, 3.924, -18.978], [-3.233, 8.632, -19.083], [1.205, 9.261, -19.06], [-5.04, 6.129, -16.964], [-0.546, 6.802, -16.942], [6.515, 5.471, -16.919], [3.884, 7.391, -16.895], [2.106, 4.84, -16.9], [0.278, 2.352, -16.87], [-2.306, 4.207, -16.867], [-3.259, 8.632, -16.875], [1.231, 9.248, -16.852], [-0.114, 4.532, -16.78], [4.322, 5.154, -16.801], [-4.551, 3.935, -16.728], [-1.911, 2.015, -16.693], [2.53, 2.621, -16.675], [1.676, 7.05, -16.573], [-7.264, 5.799, -16.651], [-2.801, 6.42, -16.576], [-1.016, 8.948, -16.451], [-5.991, 7.106, -14.183], [0.053, 5.622, -14.156], [-1.836, 7.306, -14.147], [-4.019, 5.582, -14.131], [6.033, 7.13, -14.033], [2.086, 7.169, -13.974], [-0.15, 11.097, -14.052], [4.034, 5.563, -14.056], [1.957, 2.808, -12.085], [-1.973, 2.866, -12.037], [2.026, 8.57, -11.984], [0.015, 4.298, -12.063], [-2.033, 8.521, -12.0], [-3.967, 4.299, -12.036], [3.975, 4.227, -12.014], [-0.01, 9.921, -11.943], [-6.02, 7.094, -10.046], [6.006, 7.102, -10.036], [2.024, 7.102, -10.019], [-1.993, 7.079, -10.024], [0.024, 5.676, -10.035], [-4.007, 5.69, -10.017], [4.009, 5.663, -10.021], [-0.008, 11.37, -9.981], [2.005, 2.838, -8.028], [-2.005, 2.84, -8.022], [2.012, 8.512, -8.013], [-2.002, 8.507, -8.021], [-4.008, 4.261, -8.02], [0.003, 4.258, -8.025], [4.012, 4.251, -8.014], [0.003, 9.923, -8.005], [-4.01, 5.671, -6.015], [2.005, 7.088, -6.015], [0.0, 0.0, -6.015], [-2.005, 7.088, -6.015], [0.0, 5.671, -6.015], [-2.005, 1.418, -6.015], [4.01, 5.671, -6.015], [2.005, 1.418, -6.015], [-2.005, 8.506, -4.01], [-4.01, 4.253, -4.01], [2.005, 2.835, -4.01], [0.0, 9.924, -4.01], [2.005, 8.506, -4.01], [0.0, 4.253, -4.01], [-2.005, 2.835, -4.01], [4.01, 4.253, -4.01], [-8.019, 5.671, -2.005], [-2.005, 7.088, -2.005], [4.01, 5.671, -2.005], [2.005, 1.418, -2.005], [-4.01, 5.671, -2.005], [2.005, 7.088, -2.005], [0.0, 5.671, -2.005], [6.015, 7.088, -2.005], [2.005, 2.835, 0.0], [0.0, 9.924, 0.0], [-2.005, 2.835, 0.0], [4.01, 4.253, 0.0], [-2.005, 8.506, 0.0], [-4.01, 4.253, 0.0], [2.005, 8.506, 0.0], [0.0, 4.253, 0.0], [4.01, 5.671, 2.005], [-6.015, 7.088, 2.005], [0.0, 5.671, 2.005], [-2.005, 1.418, 2.005], [0.0, 0.0, 2.005], [-2.005, 7.088, 2.005], [-4.01, 5.671, 2.005], [2.005, 7.088, 2.005], [-2.005, 2.835, 4.01], [4.01, 4.253, 4.01], [2.005, 8.506, 4.01], [0.0, 4.253, 4.01], [2.005, 2.835, 4.01], [0.0, 9.924, 4.01], [-2.005, 8.506, 4.01], [-4.01, 4.253, 4.01], [0.0, 5.671, 6.015], [-2.005, 1.418, 6.015], [-4.01, 5.671, 6.015], [2.005, 7.088, 6.015], [4.01, 5.671, 6.015], [-6.015, 7.088, 6.015], [0.0, 0.0, 6.015], [-2.005, 7.088, 6.015], [-4.01, 4.252, 8.004], [0.0, 9.922, 8.014], [-0.001, 4.259, 8.019], [4.01, 4.258, 8.024], [2.005, 8.507, 8.02], [-2.001, 2.84, 8.012], [2.002, 2.839, 8.022], [-2.008, 8.508, 8.027], [-4.023, 5.699, 9.978], [-0.003, 5.689, 10.014], [-0.004, 11.334, 10.02], [4.029, 5.676, 10.032], [2.012, 7.077, 10.021], [6.03, 7.1, 10.017], [-6.027, 7.102, 10.034], [-2.015, 7.093, 10.044], [-4.026, 4.244, 11.936], [-0.039, 9.896, 12.01], [0.037, 4.296, 12.031], [1.97, 8.516, 11.998], [4.022, 4.299, 12.06], [-1.988, 2.895, 11.983], [2.035, 2.867, 12.034], [-2.058, 8.48, 12.081], [-4.165, 5.417, 14.042], [0.023, 11.234, 14.051], [6.097, 7.169, 13.978], [-5.996, 7.127, 14.027], [-0.02, 5.578, 14.125], [2.168, 7.301, 14.144], [4.059, 5.623, 14.152], [-1.99, 7.104, 14.173], [2.971, 8.932, 16.443], [1.186, 6.405, 16.572], [-3.277, 5.783, 16.639], [5.662, 7.039, 16.576], [2.075, 2.008, 16.682], [-1.502, 8.277, 16.663], [-0.564, 3.923, 16.723], [0.292, 10.809, 16.792], [3.878, 4.524, 16.778], [-2.806, 3.568, 16.847], [0.727, 8.62, 16.871], [1.682, 4.192, 16.859], [-3.746, 8.009, 16.873], [6.098, 4.823, 16.892], [-0.138, 1.707, 16.89], [-5.535, 5.46, 16.912], [3.44, 6.788, 16.937], [-1.057, 6.118, 16.96], [-2.829, 3.585, 19.057], [0.756, 8.621, 19.082], [-0.589, 3.908, 18.971], [3.418, 6.748, 19.064], [-5.488, 5.469, 19.082], [1.642, 4.218, 19.092], [6.089, 4.845, 19.102], [-3.712, 7.988, 19.103], [-0.15, 1.689, 19.094], [-3.272, 5.777, 18.996], [-1.038, 6.109, 19.083], [-1.487, 8.31, 19.005], [5.646, 7.056, 19.018], [1.195, 6.419, 19.005], [2.079, 2.011, 19.021], [0.296, 10.82, 19.033], [3.865, 4.543, 19.022], [2.973, 8.947, 19.019], [1.633, 4.216, 21.395], [3.419, 6.742, 21.386], [-2.826, 3.581, 21.372], [-3.711, 7.991, 21.401], [6.09, 4.847, 21.41], [-0.144, 1.694, 21.403], [-1.038, 6.105, 21.399], [0.746, 8.617, 21.384], [-5.489, 5.471, 21.378], [-1.489, 8.31, 21.341], [0.295, 10.827, 21.329], [2.079, 2.007, 21.34], [1.191, 6.419, 21.359], [2.97, 8.941, 21.372], [-3.263, 5.794, 21.343], [3.863, 4.528, 21.326], [5.653, 7.049, 21.349], [-0.591, 3.898, 21.32], [3.863, 4.528, 23.59], [5.641, 7.052, 23.599], [-0.592, 3.899, 23.587], [-1.481, 8.306, 23.612], [0.302, 10.828, 23.607], [2.081, 2.0, 23.613], [1.187, 6.422, 23.614], [2.974, 8.944, 23.631], [-3.27, 5.79, 23.63], [0.743, 8.625, 23.643], [-5.494, 5.472, 23.629], [-3.713, 8.003, 23.654], [3.421, 6.732, 23.678], [-2.811, 3.586, 23.644], [-1.035, 6.097, 23.678], [6.088, 4.842, 23.672], [-0.153, 1.698, 23.67], [1.637, 4.212, 23.667]]}}, {"contact_face": "(110)", "contact_strains_percent": [2.3, 2.3], "area_angstrom2": 45.5, "formula": "As27Ga26Hf24N23", "electron_barrier_eV": 0.56, "hole_barrier_eV": 0.67, "interface_energy_J_per_m2": 1.45, "rough_electron_barriers_at_the_semiconductors_upper_and_lower_faces_from_the_field_in_its_middle_eV": [0.43, 0.69], "k_mesh": [6, 4, 1], "largest_force_eV_per_angstrom": 0.089, "relaxation_settled": true, "thickest_mixed_layer_angstrom": 0.0, "contact_atoms": 47, "contact_atoms_over_3.6_angstrom_from_the_semiconductors": 33, "structure_from_the_learned_potential": {"lattice_angstrom": [[0.0, 5.671, 0.0], [-8.019, 0.0, 0.0], [1.589, -1.311, 40.214]], "species": ["Hf", "Hf", "N", "Hf", "N", "N", "N", "Hf", "N", "Hf", "Hf", "N", "N", "N", "Hf", "Hf", "As", "Ga", "As", "Ga", "As", "Ga", "Ga", "Ga", "As", "As", "Ga", "As", "Ga", "As", "Ga", "As", "Ga", "As", "Ga", "As", "Ga", "As", "Ga", "As", "Ga", "As", "Ga", "As", "Ga", "As", "Ga", "As", "Ga", "As", "Ga", "As", "Ga", "As", "As", "As", "Ga", "Ga", "Ga", "Ga", "As", "As", "Ga", "As", "As", "Ga", "Ga", "As", "As", "Hf", "Hf", "N", "Hf", "N", "Hf", "N", "Hf", "Hf", "N", "N", "N", "Hf", "N", "N", "N", "Hf", "Hf", "Hf", "N", "N", "N", "Hf", "Hf", "Hf", "N", "N", "N", "Hf", "Hf", "Hf"], "cartesian_positions_angstrom": [[-4.315, 4.342, -16.047], [-6.944, 2.484, -16.007], [-5.624, 0.564, -16.013], [-1.577, 0.568, -15.871], [-0.301, 4.343, -15.961], [-2.887, 2.477, -15.961], [-3.021, 5.29, -14.433], [-6.965, 5.288, -14.429], [-0.197, 1.536, -14.378], [-4.193, 1.565, -14.371], [-1.598, 3.382, -14.327], [-5.622, 3.382, -14.303], [-5.557, 0.546, -13.105], [-3.1, 2.696, -13.021], [-4.289, 4.511, -12.96], [-6.84, 2.206, -12.885], [-0.18, 4.374, -12.068], [-2.335, 3.249, -11.314], [-5.916, 1.502, -10.255], [-3.927, 5.457, -10.168], [-2.038, 1.383, -9.856], [-7.933, 5.816, -9.976], [-6.008, 2.769, -8.094], [-2.026, 2.891, -7.931], [-7.996, 4.261, -8.061], [-4.043, 4.258, -8.025], [-4.01, 0.0, -6.015], [-6.015, 1.418, -6.015], [0.0, 0.0, -6.015], [-2.005, 1.418, -6.015], [-2.005, 2.835, -4.01], [-4.01, 4.253, -4.01], [-6.015, 2.835, -4.01], [0.0, 4.253, -4.01], [0.0, 0.0, -2.005], [-2.005, 1.418, -2.005], [-4.01, 0.0, -2.005], [-6.015, 1.418, -2.005], [-6.015, 2.835, 0.0], [0.0, 4.253, 0.0], [-2.005, 2.835, 0.0], [-4.01, 4.253, 0.0], [-4.01, 0.0, 2.005], [-6.015, 1.418, 2.005], [0.0, 0.0, 2.005], [-2.005, 1.418, 2.005], [-2.005, 2.835, 4.01], [-4.01, 4.253, 4.01], [-6.015, 2.835, 4.01], [0.0, 4.253, 4.01], [0.0, 0.0, 6.015], [-2.005, 1.418, 6.015], [-4.01, 0.0, 6.015], [-6.015, 1.418, 6.015], [-4.018, 4.246, 8.013], [-8.013, 4.242, 8.02], [-2.004, 2.852, 8.001], [-6.017, 2.808, 8.037], [-3.971, 5.69, 9.99], [-0.057, 5.661, 10.01], [-2.0, 1.444, 10.016], [-6.028, 1.356, 10.05], [-6.101, 2.961, 11.875], [-3.952, 4.173, 11.932], [-0.01, 4.396, 12.095], [-1.88, 2.787, 12.062], [-3.905, 5.152, 14.09], [-1.709, 1.18, 14.074], [-6.444, 2.696, 14.313], [0.0, 4.92, 14.842], [-0.044, 2.082, 16.308], [-1.254, 4.039, 16.335], [-5.299, 3.884, 16.35], [-6.784, 5.782, 16.372], [-2.754, 0.336, 16.387], [-4.026, 2.099, 16.576], [-5.418, 1.092, 17.819], [-2.641, 3.1, 17.82], [-6.688, 2.998, 17.871], [-4.017, 4.934, 17.892], [-1.369, 1.178, 17.893], [-0.016, 4.914, 17.961], [-6.69, 5.877, 19.51], [-1.365, 3.976, 19.514], [-4.028, 2.093, 19.491], [-0.023, 2.088, 19.492], [-5.365, 3.969, 19.498], [-2.692, 5.889, 19.51], [-1.348, 1.152, 21.08], [-6.702, 3.034, 21.06], [-4.03, 4.927, 21.067], [-0.022, 4.926, 21.099], [-5.373, 1.147, 21.081], [-2.689, 3.039, 21.078], [-1.342, 3.998, 22.687], [-6.709, 5.864, 22.68], [-4.031, 2.088, 22.606], [-0.011, 2.104, 22.662], [-5.384, 3.978, 22.641], [-2.691, 5.869, 22.642]]}, "structure_relaxed_in_r2scan": {"lattice_angstrom": [[0.0, 5.671, 0.0], [-8.019, 0.0, 0.0], [1.616, -1.295, 40.224]], "species": ["Hf", "Hf", "N", "Hf", "N", "N", "N", "Hf", "N", "Hf", "Hf", "N", "N", "N", "Hf", "Hf", "As", "Ga", "As", "Ga", "As", "Ga", "Ga", "Ga", "As", "As", "Ga", "As", "Ga", "As", "Ga", "As", "Ga", "As", "Ga", "As", "Ga", "As", "Ga", "As", "Ga", "As", "Ga", "As", "Ga", "As", "Ga", "As", "Ga", "As", "Ga", "As", "Ga", "As", "As", "As", "Ga", "Ga", "Ga", "Ga", "As", "As", "Ga", "As", "As", "Ga", "Ga", "As", "As", "Hf", "Hf", "N", "Hf", "N", "Hf", "N", "Hf", "Hf", "N", "N", "N", "Hf", "N", "N", "N", "Hf", "Hf", "Hf", "N", "N", "N", "Hf", "Hf", "Hf", "N", "N", "N", "Hf", "Hf", "Hf"], "cartesian_positions_angstrom": [[-4.324, 4.32, -16.05], [-6.928, 2.482, -16.002], [-5.617, 0.569, -16.015], [-1.575, 0.565, -15.892], [-0.304, 4.323, -15.971], [-2.917, 2.453, -15.973], [-3.046, 5.287, -14.442], [-6.963, 5.307, -14.458], [-0.206, 1.537, -14.397], [-4.188, 1.564, -14.367], [-1.572, 3.354, -14.355], [-5.636, 3.368, -14.309], [-5.548, 0.551, -13.072], [-3.093, 2.687, -13.018], [-4.303, 4.503, -12.982], [-6.842, 2.199, -12.889], [-0.207, 4.391, -12.079], [-2.314, 3.234, -11.347], [-5.915, 1.519, -10.237], [-3.958, 5.48, -10.182], [-2.042, 1.384, -9.86], [-7.927, 5.808, -9.993], [-6.009, 2.776, -8.094], [-2.025, 2.887, -7.94], [-7.996, 4.265, -8.052], [-4.043, 4.265, -8.021], [-4.01, 0.0, -6.015], [-6.015, 1.418, -6.015], [0.0, 0.0, -6.015], [-2.005, 1.418, -6.015], [-2.005, 2.835, -4.01], [-4.01, 4.253, -4.01], [-6.015, 2.835, -4.01], [0.0, 4.253, -4.01], [0.0, 0.0, -2.005], [-2.005, 1.418, -2.005], [-4.01, 0.0, -2.005], [-6.015, 1.418, -2.005], [-6.015, 2.835, 0.0], [0.0, 4.253, 0.0], [-2.005, 2.835, 0.0], [-4.01, 4.253, 0.0], [-4.01, 0.0, 2.005], [-6.015, 1.418, 2.005], [0.0, 0.0, 2.005], [-2.005, 1.418, 2.005], [-2.005, 2.835, 4.01], [-4.01, 4.253, 4.01], [-6.015, 2.835, 4.01], [0.0, 4.253, 4.01], [0.0, 0.0, 6.015], [-2.005, 1.418, 6.015], [-4.01, 0.0, 6.015], [-6.015, 1.418, 6.015], [-4.031, 4.251, 8.008], [-8.019, 4.245, 8.015], [-2.018, 2.866, 7.994], [-6.024, 2.805, 8.044], [-3.985, 5.688, 9.989], [-0.078, 5.664, 10.007], [-2.018, 1.451, 9.995], [-6.042, 1.357, 10.054], [-6.111, 2.966, 11.895], [-3.959, 4.162, 11.914], [-0.038, 4.383, 12.063], [-1.881, 2.754, 12.064], [-3.935, 5.095, 14.107], [-1.67, 1.209, 14.105], [-6.423, 2.724, 14.33], [-0.006, 4.903, 14.854], [-0.013, 2.055, 16.34], [-1.251, 4.059, 16.346], [-5.324, 3.888, 16.387], [-6.773, 5.746, 16.379], [-2.731, 0.348, 16.401], [-4.007, 2.095, 16.587], [-5.413, 1.081, 17.822], [-2.646, 3.109, 17.829], [-6.678, 3.019, 17.908], [-4.002, 4.942, 17.872], [-1.361, 1.171, 17.905], [-0.013, 4.913, 17.963], [-6.676, 5.881, 19.519], [-1.36, 3.979, 19.516], [-4.021, 2.098, 19.512], [-0.001, 2.093, 19.475], [-5.329, 3.977, 19.48], [-2.678, 5.902, 19.502], [-1.33, 1.16, 21.095], [-6.697, 3.031, 21.062], [-4.026, 4.926, 21.07], [-0.008, 4.924, 21.091], [-5.357, 1.157, 21.101], [-2.657, 3.046, 21.089], [-1.32, 4.008, 22.686], [-6.679, 5.887, 22.677], [-4.013, 2.104, 22.592], [-0.001, 2.104, 22.705], [-5.376, 3.987, 22.664], [-2.688, 5.867, 22.651]]}}, {"contact_face": "(100)", "contact_strains_percent": [2.3, -3.5], "area_angstrom2": 91.0, "formula": "As60Ga60Hf53N54", "electron_barrier_eV": 0.71, "hole_barrier_eV": 0.52, "interface_energy_J_per_m2": 1.15, "k_mesh": [4, 2, 1], "largest_force_eV_per_angstrom": 0.096, "relaxation_settled": true, "thickest_mixed_layer_angstrom": 0.0, "contact_atoms": 107, "contact_atoms_over_3.6_angstrom_from_the_semiconductors": 72, "structure_from_the_learned_potential": {"lattice_angstrom": [[4.01, 5.671, 0.0], [-12.029, 5.671, 0.0], [-0.285, -3.121, 44.985]], "species": ["N", "N", "N", "N", "N", "N", "N", "Hf", "Hf", "Hf", "N", "Hf", "Hf", "N", "Hf", "Hf", "Hf", "Hf", "N", "N", "N", "N", "N", "N", "N", "N", "N", "Hf", "Hf", "Hf", "Hf", "Hf", "Hf", "Hf", "Hf", "Ga", "As", "As", "Ga", "As", "Ga", "Ga", "As", "Ga", "Ga", "Ga", "As", "As", "As", "Ga", "As", "As", "As", "As", "As", "Ga", "Ga", "Ga", "Ga", "Ga", "Ga", "Ga", "Ga", "As", "As", "As", "As", "Ga", "As", "Ga", "As", "Ga", "As", "Ga", "As", "Ga", "As", "Ga", "As", "Ga", "As", "Ga", "As", "Ga", "As", "Ga", "As", "Ga", "As", "Ga", "As", "Ga", "As", "Ga", "As", "Ga", "As", "Ga", "As", "Ga", "As", "Ga", "As", "Ga", "As", "Ga", "As", "Ga", "As", "Ga", "As", "Ga", "As", "Ga", "As", "Ga", "As", "Ga", "As", "Ga", "As", "Ga", "As", "As", "As", "As", "As", "Ga", "Ga", "Ga", "Ga", "Ga", "Ga", "Ga", "Ga", "As", "As", "As", "As", "As", "As", "Ga", "Ga", "As", "Ga", "As", "Ga", "Ga", "As", "Ga", "Ga", "Ga", "As", "As", "As", "Hf", "Hf", "Hf", "Hf", "Hf", "Hf", "Hf", "Hf", "Hf", "N", "N", "N", "N", "N", "N", "N", "N", "N", "Hf", "Hf", "Hf", "Hf", "N", "Hf", "Hf", "Hf", "N", "Hf", "N", "N", "N", "Hf", "N", "N", "N", "N", "N", "N", "N", "N", "N", "N", "N", "N", "N", "Hf", "Hf", "Hf", "Hf", "Hf", "Hf", "Hf", "Hf", "Hf", "N", "N", "N", "N", "N", "N", "N", "N", "N", "Hf", "Hf", "Hf", "Hf", "Hf", "Hf", "Hf", "Hf", "Hf"], "cartesian_positions_angstrom": [[0.256, 1.59, -19.168], [-5.067, 9.158, -19.146], [-2.406, 5.349, -19.078], [-5.525, 6.026, -19.041], [-8.645, 6.615, -19.021], [0.706, 4.726, -19.063], [-2.853, 2.199, -19.058], [2.517, 6.0, -19.152], [-0.645, 6.6, -19.126], [-1.073, 3.452, -19.123], [-8.199, 9.772, -19.022], [-10.005, 8.485, -19.106], [-10.408, 5.352, -19.088], [-1.968, 8.539, -18.978], [-3.769, 7.288, -19.051], [-4.171, 4.127, -19.044], [-6.846, 7.91, -19.048], [-7.328, 4.76, -18.947], [-10.602, 5.587, -16.997], [2.479, 5.986, -17.003], [-3.602, 7.09, -16.959], [-0.608, 6.596, -16.989], [-1.059, 3.424, -16.935], [-7.066, 7.878, -16.903], [-4.069, 3.938, -16.896], [-10.032, 8.554, -16.895], [-7.021, 4.831, -16.825], [0.727, 4.68, -16.82], [-8.108, 9.754, -16.772], [-2.844, 2.17, -16.74], [-2.023, 8.603, -16.686], [-8.786, 6.58, -16.562], [-5.57, 6.386, -16.448], [-2.391, 5.392, -16.392], [0.185, 1.54, -16.263], [0.001, 5.548, -14.2], [-1.862, 7.304, -14.156], [-1.958, 1.516, -14.157], [-8.136, 10.985, -14.118], [-10.19, 7.038, -14.036], [-8.03, 5.699, -13.988], [-3.898, 5.698, -14.007], [-5.941, 7.118, -13.922], [-1.964, 2.845, -12.084], [-1.962, 8.528, -12.029], [-10.08, 8.5, -12.024], [0.004, 4.306, -12.065], [-8.01, 4.249, -12.044], [-3.952, 4.267, -12.031], [-6.017, 8.54, -11.952], [-8.065, 9.882, -11.975], [-2.001, 1.431, -10.058], [-1.989, 7.093, -10.038], [-10.043, 7.068, -10.033], [-6.002, 7.078, -9.998], [0.017, 5.671, -10.034], [-8.021, 5.683, -10.027], [-3.987, 5.668, -10.023], [-8.043, 11.342, -9.996], [-1.999, 2.83, -8.031], [-10.032, 8.496, -8.023], [-1.998, 8.508, -8.023], [-6.011, 8.508, -8.006], [-8.016, 4.252, -8.026], [0.003, 4.255, -8.024], [-8.025, 9.909, -8.011], [-4.001, 4.251, -8.018], [-8.019, 5.671, -6.015], [-6.015, 7.088, -6.015], [-4.01, 5.671, -6.015], [-2.005, 7.088, -6.015], [0.0, 0.0, -6.015], [-10.024, 7.088, -6.015], [0.0, 5.671, -6.015], [-2.005, 1.418, -6.015], [-6.015, 8.506, -4.01], [-8.019, 4.253, -4.01], [-6.015, 2.835, -4.01], [-4.01, 4.253, -4.01], [2.005, 2.835, -4.01], [-8.019, 9.924, -4.01], [-2.005, 2.835, -4.01], [0.0, 4.253, -4.01], [-8.019, 5.671, -2.005], [-6.015, 7.088, -2.005], [-4.01, 5.671, -2.005], [-2.005, 7.088, -2.005], [-12.029, 5.671, -2.005], [-10.024, 7.088, -2.005], [0.0, 5.671, -2.005], [-2.005, 1.418, -2.005], [-6.015, 8.506, 0.0], [-8.019, 4.253, 0.0], [-6.015, 2.835, 0.0], [-4.01, 4.253, 0.0], [2.005, 2.835, 0.0], [-8.019, 9.924, 0.0], [-2.005, 2.835, 0.0], [0.0, 4.253, 0.0], [-8.019, 5.671, 2.005], [-6.015, 7.088, 2.005], [-4.01, 5.671, 2.005], [-2.005, 7.088, 2.005], [0.0, 0.0, 2.005], [-10.024, 7.088, 2.005], [0.0, 5.671, 2.005], [-2.005, 1.418, 2.005], [-6.015, 8.506, 4.01], [-8.019, 4.253, 4.01], [-6.015, 2.835, 4.01], [-4.01, 4.253, 4.01], [-10.024, 8.506, 4.01], [-8.019, 9.924, 4.01], [-2.005, 2.835, 4.01], [0.0, 4.253, 4.01], [-8.019, 5.671, 6.015], [-6.015, 7.088, 6.015], [-4.01, 5.671, 6.015], [-2.005, 7.088, 6.015], [0.0, 0.0, 6.015], [-10.024, 7.088, 6.015], [0.0, 5.671, 6.015], [-2.005, 1.418, 6.015], [-0.006, 4.23, 8.001], [-8.004, 9.923, 8.021], [-8.019, 4.259, 8.024], [-4.021, 4.249, 8.023], [-2.018, 8.504, 8.018], [-10.01, 8.506, 8.021], [-2.018, 2.831, 8.018], [-6.007, 8.499, 8.034], [-0.042, 5.678, 9.965], [-4.042, 5.675, 10.024], [-7.988, 11.332, 10.031], [-7.995, 5.676, 10.033], [-2.014, 1.353, 9.993], [-2.036, 7.08, 10.027], [-9.998, 7.098, 10.037], [-6.02, 7.122, 10.076], [-0.024, 4.19, 11.91], [-4.019, 4.204, 11.993], [-2.027, 2.746, 11.973], [-2.029, 8.505, 12.026], [-8.003, 4.293, 12.055], [-9.969, 8.56, 12.012], [-7.988, 10.03, 12.102], [-6.0, 8.555, 12.108], [-0.649, 4.993, 14.063], [-2.066, 7.044, 14.022], [-11.924, 5.928, 14.007], [-4.084, 5.36, 14.123], [-7.986, 5.57, 14.144], [-9.823, 7.339, 14.135], [-5.936, 7.18, 14.142], [-1.919, 1.776, 14.263], [-3.605, 7.21, 16.318], [-10.249, 5.451, 16.374], [-0.477, 6.646, 16.389], [-0.924, 3.487, 16.546], [2.694, 6.011, 16.558], [-6.671, 7.914, 16.718], [-9.803, 8.517, 16.712], [-7.169, 4.752, 16.758], [-4.042, 4.14, 16.772], [-7.984, 9.752, 16.807], [-1.839, 8.567, 16.836], [0.929, 4.731, 16.82], [-4.905, 9.141, 16.873], [-2.232, 5.415, 16.896], [0.416, 1.639, 16.88], [-8.475, 6.67, 16.934], [-2.783, 2.303, 16.921], [-5.378, 6.015, 16.953], [0.863, 4.777, 19.017], [-2.234, 5.413, 19.061], [-8.02, 9.825, 19.026], [-1.818, 8.515, 19.062], [2.657, 6.023, 18.928], [-2.697, 2.239, 19.059], [0.421, 1.608, 19.05], [-4.919, 9.168, 19.07], [-9.815, 8.547, 18.965], [-8.5, 6.64, 19.09], [-4.035, 4.141, 19.0], [-7.152, 4.76, 18.996], [-0.91, 3.512, 18.928], [-5.348, 6.034, 19.103], [-6.7, 7.911, 18.995], [-0.465, 6.653, 18.974], [-3.579, 7.279, 19.019], [-10.265, 5.394, 18.96], [-2.243, 5.397, 21.348], [-2.69, 2.246, 21.328], [0.871, 4.767, 21.302], [-5.362, 6.026, 21.341], [-1.798, 8.545, 21.334], [-8.484, 6.656, 21.355], [-4.917, 9.174, 21.338], [0.427, 1.615, 21.322], [-8.038, 9.803, 21.284], [-7.148, 4.76, 21.35], [-3.576, 7.285, 21.378], [-4.027, 4.137, 21.349], [-10.27, 5.396, 21.345], [-6.699, 7.917, 21.338], [2.652, 6.025, 21.318], [-9.825, 8.55, 21.31], [-0.465, 6.657, 21.361], [-0.909, 3.509, 21.33], [-4.026, 4.139, 23.638], [-0.469, 6.662, 23.644], [-0.916, 3.505, 23.582], [-7.14, 4.763, 23.639], [-3.576, 7.294, 23.683], [-10.263, 5.389, 23.605], [-6.7, 7.918, 23.617], [2.649, 6.022, 23.589], [-9.82, 8.545, 23.565], [-4.915, 9.171, 23.589], [-5.355, 6.03, 23.575], [-1.803, 8.554, 23.591], [-8.04, 9.807, 23.532], [-8.478, 6.646, 23.595], [0.862, 4.77, 23.57], [0.423, 1.609, 23.574], [-2.251, 5.41, 23.607], [-2.701, 2.247, 23.567]]}, "structure_relaxed_in_r2scan": {"lattice_angstrom": [[4.01, 5.671, 0.0], [-12.029, 5.671, 0.0], [-0.286, -3.111, 44.963]], "species": ["N", "N", "N", "N", "N", "N", "N", "Hf", "Hf", "Hf", "N", "Hf", "Hf", "N", "Hf", "Hf", "Hf", "Hf", "N", "N", "N", "N", "N", "N", "N", "N", "N", "Hf", "Hf", "Hf", "Hf", "Hf", "Hf", "Hf", "Hf", "Ga", "As", "As", "Ga", "As", "Ga", "Ga", "As", "Ga", "Ga", "Ga", "As", "As", "As", "Ga", "As", "As", "As", "As", "As", "Ga", "Ga", "Ga", "Ga", "Ga", "Ga", "Ga", "Ga", "As", "As", "As", "As", "Ga", "As", "Ga", "As", "Ga", "As", "Ga", "As", "Ga", "As", "Ga", "As", "Ga", "As", "Ga", "As", "Ga", "As", "Ga", "As", "Ga", "As", "Ga", "As", "Ga", "As", "Ga", "As", "Ga", "As", "Ga", "As", "Ga", "As", "Ga", "As", "Ga", "As", "Ga", "As", "Ga", "As", "Ga", "As", "Ga", "As", "Ga", "As", "Ga", "As", "Ga", "As", "Ga", "As", "Ga", "As", "As", "As", "As", "As", "Ga", "Ga", "Ga", "Ga", "Ga", "Ga", "Ga", "Ga", "As", "As", "As", "As", "As", "As", "Ga", "Ga", "As", "Ga", "As", "Ga", "Ga", "As", "Ga", "Ga", "Ga", "As", "As", "As", "Hf", "Hf", "Hf", "Hf", "Hf", "Hf", "Hf", "Hf", "Hf", "N", "N", "N", "N", "N", "N", "N", "N", "N", "Hf", "Hf", "Hf", "Hf", "N", "Hf", "Hf", "Hf", "N", "Hf", "N", "N", "N", "Hf", "N", "N", "N", "N", "N", "N", "N", "N", "N", "N", "N", "N", "N", "Hf", "Hf", "Hf", "Hf", "Hf", "Hf", "Hf", "Hf", "Hf", "N", "N", "N", "N", "N", "N", "N", "N", "N", "Hf", "Hf", "Hf", "Hf", "Hf", "Hf", "Hf", "Hf", "Hf"], "cartesian_positions_angstrom": [[0.245, 1.581, -19.158], [-5.067, 9.146, -19.16], [-2.409, 5.331, -19.089], [-5.534, 5.999, -19.072], [-8.641, 6.607, -19.038], [0.701, 4.716, -19.048], [-2.861, 2.184, -19.049], [2.511, 5.977, -19.112], [-0.656, 6.594, -19.088], [-1.076, 3.442, -19.103], [-8.214, 9.754, -19.002], [-10.0, 8.473, -19.078], [-10.422, 5.336, -19.056], [-1.97, 8.516, -19.01], [-3.774, 7.272, -19.005], [-4.181, 4.113, -19.028], [-6.85, 7.904, -19.012], [-7.331, 4.747, -18.892], [-10.623, 5.582, -16.968], [2.484, 5.979, -16.965], [-3.599, 7.068, -16.941], [-0.625, 6.588, -16.972], [-1.068, 3.422, -16.899], [-7.072, 7.861, -16.89], [-4.076, 3.92, -16.898], [-10.059, 8.544, -16.88], [-7.015, 4.792, -16.809], [0.709, 4.658, -16.807], [-8.131, 9.776, -16.761], [-2.823, 2.141, -16.758], [-2.0, 8.566, -16.631], [-8.804, 6.578, -16.601], [-5.584, 6.369, -16.448], [-2.417, 5.37, -16.384], [0.202, 1.556, -16.218], [0.027, 5.575, -14.193], [-1.838, 7.314, -14.156], [-1.955, 1.529, -14.143], [-8.154, 10.998, -14.088], [-10.227, 7.058, -14.04], [-8.025, 5.734, -14.01], [-3.882, 5.67, -14.006], [-5.904, 7.09, -13.93], [-1.949, 2.851, -12.075], [-1.963, 8.547, -12.031], [-10.089, 8.502, -12.016], [0.007, 4.324, -12.043], [-8.006, 4.266, -12.055], [-3.943, 4.267, -12.008], [-6.004, 8.536, -11.964], [-8.062, 9.861, -11.961], [-1.992, 1.437, -10.049], [-1.989, 7.111, -10.034], [-10.047, 7.067, -10.029], [-5.999, 7.086, -10.002], [0.016, 5.688, -10.024], [-8.018, 5.685, -10.032], [-3.983, 5.678, -10.016], [-8.044, 11.332, -9.994], [-1.994, 2.834, -8.028], [-10.034, 8.497, -8.024], [-1.997, 8.515, -8.021], [-6.012, 8.509, -8.008], [-8.017, 4.26, -8.026], [0.004, 4.265, -8.022], [-8.025, 9.911, -8.006], [-3.996, 4.259, -8.015], [-8.019, 5.671, -6.015], [-6.015, 7.088, -6.015], [-4.01, 5.671, -6.015], [-2.005, 7.088, -6.015], [0.0, 0.0, -6.015], [-10.024, 7.088, -6.015], [0.0, 5.671, -6.015], [-2.005, 1.418, -6.015], [-6.015, 8.506, -4.01], [-8.019, 4.253, -4.01], [-6.015, 2.835, -4.01], [-4.01, 4.253, -4.01], [2.005, 2.835, -4.01], [-8.019, 9.924, -4.01], [-2.005, 2.835, -4.01], [0.0, 4.253, -4.01], [-8.019, 5.671, -2.005], [-6.015, 7.088, -2.005], [-4.01, 5.671, -2.005], [-2.005, 7.088, -2.005], [-12.029, 5.671, -2.005], [-10.024, 7.088, -2.005], [0.0, 5.671, -2.005], [-2.005, 1.418, -2.005], [-6.015, 8.506, 0.0], [-8.019, 4.253, 0.0], [-6.015, 2.835, 0.0], [-4.01, 4.253, 0.0], [2.005, 2.835, 0.0], [-8.019, 9.924, 0.0], [-2.005, 2.835, 0.0], [0.0, 4.253, 0.0], [-8.019, 5.671, 2.005], [-6.015, 7.088, 2.005], [-4.01, 5.671, 2.005], [-2.005, 7.088, 2.005], [0.0, 0.0, 2.005], [-10.024, 7.088, 2.005], [0.0, 5.671, 2.005], [-2.005, 1.418, 2.005], [-6.015, 8.506, 4.01], [-8.019, 4.253, 4.01], [-6.015, 2.835, 4.01], [-4.01, 4.253, 4.01], [-10.024, 8.506, 4.01], [-8.019, 9.924, 4.01], [-2.005, 2.835, 4.01], [0.0, 4.253, 4.01], [-8.019, 5.671, 6.015], [-6.015, 7.088, 6.015], [-4.01, 5.671, 6.015], [-2.005, 7.088, 6.015], [0.0, 0.0, 6.015], [-10.024, 7.088, 6.015], [0.0, 5.671, 6.015], [-2.005, 1.418, 6.015], [0.003, 4.24, 8.002], [-7.995, 9.932, 8.025], [-8.011, 4.266, 8.017], [-4.015, 4.253, 8.018], [-2.012, 8.505, 8.019], [-10.003, 8.512, 8.02], [-2.01, 2.835, 8.015], [-5.998, 8.502, 8.03], [-0.026, 5.68, 9.971], [-4.03, 5.67, 10.019], [-7.971, 11.344, 10.037], [-7.986, 5.69, 10.016], [-1.999, 1.362, 9.985], [-2.024, 7.081, 10.025], [-9.984, 7.118, 10.039], [-6.002, 7.13, 10.068], [0.013, 4.204, 11.92], [-3.998, 4.192, 11.978], [-1.983, 2.757, 11.968], [-2.018, 8.505, 12.024], [-7.978, 4.31, 12.022], [-9.941, 8.56, 12.035], [-7.955, 10.028, 12.105], [-5.965, 8.563, 12.097], [-0.636, 5.029, 14.073], [-2.071, 7.056, 14.05], [-11.886, 5.92, 14.039], [-4.082, 5.381, 14.103], [-7.936, 5.561, 14.145], [-9.78, 7.308, 14.141], [-5.912, 7.193, 14.127], [-1.851, 1.75, 14.243], [-3.6, 7.224, 16.341], [-10.29, 5.441, 16.498], [-0.501, 6.642, 16.48], [-0.937, 3.478, 16.469], [2.667, 6.027, 16.565], [-6.672, 7.899, 16.702], [-9.804, 8.499, 16.711], [-7.194, 4.749, 16.74], [-4.073, 4.152, 16.731], [-7.998, 9.725, 16.799], [-1.847, 8.563, 16.848], [0.902, 4.726, 16.823], [-4.92, 9.145, 16.863], [-2.266, 5.399, 16.884], [0.399, 1.64, 16.848], [-8.467, 6.655, 16.908], [-2.794, 2.291, 16.915], [-5.385, 6.009, 16.94], [0.863, 4.75, 18.992], [-2.244, 5.401, 19.044], [-8.046, 9.822, 19.016], [-1.835, 8.522, 19.061], [2.637, 6.016, 18.952], [-2.709, 2.238, 19.024], [0.407, 1.62, 19.017], [-4.924, 9.158, 19.063], [-9.827, 8.543, 18.974], [-8.51, 6.642, 19.049], [-4.043, 4.132, 18.991], [-7.162, 4.76, 19.003], [-0.923, 3.503, 18.956], [-5.354, 6.02, 19.078], [-6.715, 7.902, 18.998], [-0.475, 6.648, 18.973], [-3.595, 7.278, 19.008], [-10.276, 5.39, 18.928], [-2.252, 5.396, 21.316], [-2.704, 2.244, 21.3], [0.854, 4.765, 21.306], [-5.374, 6.026, 21.331], [-1.808, 8.531, 21.329], [-8.501, 6.657, 21.345], [-4.933, 9.176, 21.339], [0.414, 1.606, 21.316], [-8.043, 9.797, 21.298], [-7.164, 4.758, 21.323], [-3.59, 7.285, 21.347], [-4.038, 4.14, 21.331], [-10.285, 5.399, 21.321], [-6.71, 7.91, 21.325], [2.645, 6.016, 21.314], [-9.838, 8.55, 21.275], [-0.47, 6.644, 21.351], [-0.916, 3.496, 21.34], [-4.034, 4.128, 23.643], [-0.487, 6.662, 23.638], [-0.934, 3.506, 23.597], [-7.15, 4.758, 23.623], [-3.581, 7.287, 23.671], [-10.276, 5.381, 23.584], [-6.715, 7.93, 23.606], [2.648, 6.011, 23.58], [-9.826, 8.542, 23.548], [-4.92, 9.161, 23.589], [-5.373, 6.037, 23.568], [-1.818, 8.559, 23.581], [-8.051, 9.806, 23.553], [-8.488, 6.647, 23.625], [0.858, 4.764, 23.594], [0.414, 1.613, 23.593], [-2.264, 5.404, 23.574], [-2.702, 2.228, 23.562]]}}], "notes_on_the_results": {"notes": ["the search could add or remove atoms at the chemical potentials given, as if from a reservoir, and the interface energy includes what that gained; had the two crystals been their only source, with pure elements left over, the same cells would give 1.44 J/m², or less if those elements reacted in turn", "the calculated gap is 0.2 to 0.4 eV narrower than the measured one"]}, "run_times": ["structure search with the learned potential PET-MAD, 6 runs (100 to 236 atoms): 402 to 988 s each on 16 vCPUs (AMD EPYC, Intel Xeon).", "r²SCAN relaxation in our DFT code, 2 runs (227 to 228 atoms): 189 to 298 s each on 60 vCPUs (AMD EPYC, Intel Xeon).", "r²SCAN single point in our DFT code (228 atoms): 1,292 s on 60 vCPUs (AMD EPYC).", "r²SCAN relaxation in our DFT code (100 atoms): 117 s on 16 vCPUs (AMD EPYC).", "r²SCAN single point in our DFT code (100 atoms): 294 s on 16 vCPUs (Intel Xeon).", "r²SCAN single point in our DFT code (227 atoms): 193 s on 60 vCPUs (Intel Xeon)."]}